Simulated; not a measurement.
{"formula": "MnNi2PtN", "space_group": "P4/mmm", "property": "magnetic moments under pressure", "method": {"name": "r²SCAN, from cells of slightly less and more volume with the shape and atoms relaxed, at 0 K", "program": "dft", "known_error": "In our tests of r²SCAN on three strongly magnetic metals, the net moment's fall with pressure was within 12% of the measured one in two of them, but three times too small in YFe₂, and in 29 crystals whose d ln m/d ln V was 1 or more, another meta-GGA found no magnetic order in half, and typically differed by a factor of two in the rest."}, "notes": ["The values leave out spin–orbit coupling.", "The remaining notes are on the crystal's structure and ground state.", "r²SCAN can give a metal moments that are too large, or that the real one lacks, and can choose the wrong order."], "values": {"log_moment_slope_with_log_volume": 1.33, "hydrostatic_bulk_modulus_GPa": 209}, "structure": {"cell": {"a": 3.794, "c": 3.914}, "sites": [["Mn", "1a", 0, 0, 0], ["Ni", "2e", 0, 0.5, 0.5], ["Pt", "1c", 0.5, 0.5, 0], ["N", "1b", 0, 0, 0.5]], "relaxed_in": "r²SCAN", "starting_structure": "a calculated one from the Alexandria database"}, "ground_state": {"method": "r²SCAN", "program": "dft", "energy_above_hull_meV_per_atom": 0, "magnetic_order": "ferrimagnetic"}, "notes_on_the_results": {"notes": ["With 2% less and more volume (steps of 0.02 in ln V), and the shape and atoms relaxed, in the same magnetic order, the pressure changes by +4.39 and −3.99 GPa, which is a bulk modulus of 209 GPa. Each 1% of volume changes a by 0.32% and c by 0.35%.", "The integral of the spin density's size, which is 0.97 μB per atom, changes by −2.70% when squeezed and by +2.60% when stretched, so d ln m/d ln V is 1.33. The net moment changes by −0.062 and +0.037 μB per formula unit."]}, "run_times": {"this_property": ["r²SCAN relaxation in a fixed cell, 6 runs (10 atoms, 800 k-points, spin-polarised): from 14 s (1 step) to 60 s (3 steps) on 16 vCPUs, summing to 4.1 min."]}}